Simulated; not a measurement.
{"formula": "Sc4MgRhGa2", "space_group": "R-3m", "property": "Bader charges", "method": {"name": "r²SCAN, with Bader's analysis of the density", "program": "our DFT code", "known_error": "In our tests on over 100 crystals, our DFT code's and VASP's mean charges of an element differed by 0.01 e in the median, and by about 0.3 e at most, in perchlorates, where our DFT code's match a calculation with all the electrons."}, "notes": ["Sites are numbered by element in the order of the structure's list, and are given only where an element's atoms differ by 0.05 e or more.", "A Bader charge is not an oxidation state: in a salt it's usually smaller, and in an alloy it also counts how the atoms share the space.", "Our own script averages the atoms' charges, and gives any maximum of the density on a bond between two like atoms of a non-metal or metalloid to those atoms.", "Electrons between the atoms, as in an electride, count as an atom's unless the density has a maximum there."], "values": {"mean_charges_e": {"Sc": 1.4, "Mg": 1.22, "Rh": -2.19, "Ga": -2.32}, "charges_of_unlike_sites_e": {"Sc1": 1.46, "Sc2": 1.34}, "mean_basin_volumes_Å3": {"Sc": 12.3, "Mg": 8.5, "Rh": 28.4, "Ga": 32.7}}, "structure": {"cell": {"a": 4.76, "c": 23.199}, "sites": [["Sc", "6c", 0, 0, 0.1322], ["Sc", "6c", 0, 0, 0.3858], ["Mg", "3a", 0, 0, 0], ["Rh", "3b", 0, 0, 0.5], ["Ga", "6c", 0, 0, 0.2589]], "relaxed_in": "r²SCAN", "starting_structure": "a calculated one from the Alexandria database"}, "ground_state": {"method": "r²SCAN", "program": "our DFT code", "energy_above_hull_meV_per_atom": 49, "magnetic_order": "none"}, "run_times": {"this_property": ["Our DFT code, r²SCAN single point with Bader charges (8 atoms, 784 k-points): 22 s on 4 vCPUs (AMD EPYC)."]}}